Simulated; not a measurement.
{"material": "amorphous Al₀.₈Er₀.₂O₁.₅ on Si", "family": "amorphous insulators on silicon, germanium and other cubic channels", "design": {"channel": "Si", "host": "Al", "guest": "Er", "share": 0.2, "nitrogen": 0}, "what": "one cell of amorphous Al₀.₈Er₀.₂O₁.₅", "formula": "Al37Er9O69", "method": "Quenched from the melt with the learned potential PET-MAD, which also gave the vibrations, and relaxed with its cell in r²SCAN (our DFT code). The gap with vibrations is from one snapshot, so its difference from the gap at rest is noisy. A gap is at Γ. It passes over one filled level for every 20 anions, and up to as many empty ones that are spread over fewer than ten atoms. Our DFT code is version 0.2.0, and VASP is version 6.6.1, in our patched build r10. PET-MAD gives forces in two ways, as the gradient of its energy and by a quicker direct prediction, which needn't agree with it. This cell was quenched with the gradient, and the glasses in the method's own check against measurements with the direct forces. The optical permittivity is from r²SCAN in VASP.", "check_against_measurements": {"summary": "This method failed its check, against internal photoemission from one group on 12 channels and photoemission from seven groups on silicon. Between channels, a change in the insulator's conduction edge over the channel's valence edge was 0.68 eV off (root mean square), where 0.5 was allowed and predicting no change gives 0.70. A change of insulator was 0.69 eV off for electrons, against 0.64, and 0.87 for holes, against 0.92. Without silica, both were about twice as far off as predicting no change. Against internal photoemission, the conduction edges of insulators other than silica lay 0.5 eV too low on silicon, on average, and 0.5 eV too high on germanium. Barriers for holes were 0.7 eV too high on average, and Al₂O₃'s and HfO₂'s on silicon 0.9 to 2.3 eV too high. Nine of the alloy channels weren't compared, SiGe among them. The channel's gap, which the barrier for electrons subtracts, is unchecked, as are the density, the permittivity and the bonds.", "properties": {}}, "known_limit": "Where our DFT code holds a lanthanide's 4f shell in the core, it uses pslibrary's PAW files with an added f projector. That projector was set by agreement with VASP, so a repeat in VASP isn't wholly independent.", "caveats": ["The learned potential treated Er as Y. DFT has Er with its 4f shell in the core, so the edges leave out any 4f levels.", "By our own rule, a cell is partly crystallised if its cations' strongest Bragg peak is over half a perfect crystal's. Glassy ones have 0.15 to 0.4 of it, and some lie between.", "The hybrid's gaps of these glasses can miss those of real films by about 2 eV either way. Silica's is 9.9 eV against a measured 8.9 (Afanas'ev and Stesmans, 2000)."], "quench_ps": 13.8, "partly_crystallised": false, "density_g_cm3": 4.273, "optical_permittivity_zz": 2.875, "gap_ev": {"r2scan": 4.171, "hse06": 5.246, "dielectric_dependent_pbe0": 6.945, "dielectric_dependent_pbe0_with_vibrations": 6.439}, "cations": {"Al": {"anions_around": 4.351, "median_bond_angstrom": 1.788}, "Er": {"anions_around": 7.0, "median_bond_angstrom": 2.339}}, "largest_force_left_ev_angstrom": 0.009, "structure_from_learned_potential": {"lattice_angstrom": [[11.26, 0.0, 0.0], [0.0, 11.26, 0.0], [0.0, 0.0, 11.26]], "sites_fractional": [["O", 0.7057, 0.4869, 0.8217], ["Al", 0.0142, 0.8872, 0.8992], ["Al", 0.7146, 0.3634, 0.9309], ["O", 0.0856, 0.5224, 0.5317], ["O", 0.4639, 0.8646, 0.9742], ["O", 0.508, 0.1526, 0.5461], ["O", 0.595, 0.3396, 0.3386], ["Al", 0.0864, 0.6073, 0.8361], ["O", 0.036, 0.6954, 0.1729], ["O", 0.4048, 0.1865, 0.3087], ["O", 0.5933, 0.9061, 0.5076], ["O", 0.8793, 0.3442, 0.4176], ["O", 0.2353, 0.0519, 0.074], ["O", 0.4628, 0.5361, 0.7495], ["O", 0.6164, 0.2101, 0.1421], ["Al", 0.5005, 0.5423, 0.5906], ["Er", 0.4588, 0.9992, 0.3889], ["O", 0.727, 0.2261, 0.5511], ["O", 0.3018, 0.4418, 0.9255], ["Er", 0.4797, 0.7886, 0.1419], ["Al", 0.8773, 0.2743, 0.5633], ["Al", 0.1786, 0.6727, 0.1115], ["Al", 0.597, 0.2758, 0.4902], ["Er", 0.0695, 0.175, 0.1007], ["Al", 0.4672, 0.9733, 0.8685], ["O", 0.2831, 0.2295, 0.5145], ["Al", 0.2612, 0.2465, 0.3424], ["Al", 0.8346, 0.5307, 0.7487], ["Al", 0.6448, 0.5779, 0.0953], ["O", 0.1924, 0.2169, 0.9227], ["O", 0.3381, 0.0586, 0.8354], ["O", 0.0202, 0.4717, 0.2509], ["O", 0.5099, 0.5695, 0.9997], ["O", 0.7157, 0.9969, 0.0615], ["O", 0.7069, 0.0863, 0.3152], ["Al", 0.2246, 0.939, 0.1774], ["O", 0.5105, 0.3777, 0.5672], ["O", 0.2464, 0.4119, 0.3662], ["O", 0.0437, 0.8291, 0.3784], ["Al", 0.308, 0.493, 0.7477], ["O", 0.5474, 0.1039, 0.9118], ["Al", 0.9513, 0.9934, 0.579], ["O", 0.1318, 0.4392, 0.7713], ["O", 0.048, 0.2738, 0.5802], ["Al", 0.4966, 0.2744, 0.22], ["O", 0.9031, 0.6338, 0.428], ["O", 0.623, 0.553, 0.4753], ["O", 0.3482, 0.3219, 0.7379], ["Al", 0.5528, 0.4999, 0.8616], ["Al", 0.6321, 0.0599, 0.1784], ["Al", 0.1568, 0.3676, 0.9156], ["Al", 0.3043, 0.7932, 0.4085], ["O", 0.1214, 0.6065, 0.9853], ["O", 0.8899, 0.411, 0.6589], ["O", 0.207, 0.6701, 0.4139], ["Al", 0.9094, 0.4909, 0.364], ["O", 0.7465, 0.461, 0.0524], ["Al", 0.6299, 0.5004, 0.3336], ["Al", 0.4909, 0.8372, 0.6107], ["O", 0.4212, 0.3492, 0.1122], ["O", 0.3373, 0.5249, 0.5793], ["Er", 0.1968, 0.8226, 0.7073], ["Er", 0.7793, 0.2884, 0.2446], ["O", 0.7762, 0.493, 0.2759], ["O", 0.3409, 0.8453, 0.5588], ["Al", 0.3792, 0.4854, 0.0581], ["Al", 0.922, 0.7878, 0.6897], ["O", 0.0479, 0.7676, 0.5965], ["O", 0.5607, 0.3516, 0.9083], ["O", 0.4404, 0.7935, 0.3411], ["O", 0.8189, 0.6679, 0.6761], ["O", 0.7604, 0.0284, 0.8155], ["Al", 0.2307, 0.5244, 0.4714], ["O", 0.8288, 0.886, 0.5878], ["Al", 0.0471, 0.6925, 0.4617], ["O", 0.0708, 0.9654, 0.2097], ["Al", 0.402, 0.2675, 0.605], ["O", 0.0168, 0.7473, 0.8141], ["O", 0.5132, 0.9714, 0.2088], ["Er", 0.9489, 0.5376, 0.0621], ["O", 0.2694, 0.7948, 0.1383], ["O", 0.2271, 0.6387, 0.7632], ["O", 0.94, 0.5392, 0.8612], ["Er", 0.4008, 0.2405, 0.9125], ["O", 0.9711, 0.9392, 0.744], ["Al", 0.2053, 0.0533, 0.9173], ["O", 0.8409, 0.8849, 0.234], ["O", 0.5249, 0.9331, 0.7275], ["Al", 0.9077, 0.0775, 0.8035], ["O", 0.1694, 0.9028, 0.885], ["Al", 0.8536, 0.0343, 0.2952], ["O", 0.2639, 0.5432, 0.155], ["O", 0.2572, 0.9367, 0.3411], ["O", 0.1124, 0.0133, 0.5594], ["O", 0.5482, 0.6966, 0.614], ["O", 0.5531, 0.5694, 0.2204], ["Al", 0.0474, 0.417, 0.639], ["Al", 0.0977, 0.9856, 0.382], ["Al", 0.7846, 0.8552, 0.0841], ["Al", 0.1699, 0.4312, 0.2278], ["O", 0.0116, 0.0641, 0.9233], ["Al", 0.6982, 0.0989, 0.9387], ["O", 0.1425, 0.142, 0.371], ["O", 0.6922, 0.7278, 0.0906], ["Er", 0.7192, 0.7265, 0.5138], ["O", 0.9032, 0.1522, 0.2018], ["O", 0.7868, 0.229, 0.9335], ["O", 0.1963, 0.2826, 0.198], ["Er", 0.6752, 0.039, 0.6327], ["Al", 0.9895, 0.8292, 0.231], ["O", 0.8957, 0.1287, 0.652], ["O", 0.0469, 0.3718, 0.0263], ["Al", 0.143, 0.1656, 0.5272], ["O", 0.917, 0.8431, 0.0108], ["O", 0.9389, 0.0321, 0.4234]]}, "structure_after_r2scan": {"lattice_angstrom": [[11.272, 0.01, 0.034], [0.01, 10.899, -0.03], [0.034, -0.03, 11.412]], "sites_fractional": [["O", 0.7077, 0.4932, 0.8293], ["Al", 0.0064, 0.8942, 0.9007], ["Al", 0.7171, 0.3583, 0.9263], ["O", 0.0874, 0.5301, 0.5374], ["O", 0.4723, 0.8492, 0.9719], ["O", 0.5064, 0.1467, 0.5382], ["O", 0.5929, 0.3393, 0.3364], ["Al", 0.0881, 0.6105, 0.8359], ["O", 0.0409, 0.6933, 0.1741], ["O", 0.4055, 0.1844, 0.305], ["O", 0.5963, 0.9025, 0.5083], ["O", 0.8649, 0.351, 0.4145], ["O", 0.2393, 0.0503, 0.0783], ["O", 0.4622, 0.5352, 0.7518], ["O", 0.6233, 0.2141, 0.1401], ["Al", 0.5013, 0.5426, 0.5939], ["Er", 0.4721, 0.9957, 0.3833], ["O", 0.7256, 0.2204, 0.5472], ["O", 0.302, 0.4389, 0.9233], ["Er", 0.482, 0.7824, 0.1414], ["Al", 0.8723, 0.2794, 0.5595], ["Al", 0.1814, 0.6743, 0.1084], ["Al", 0.5979, 0.2717, 0.4845], ["Er", 0.0659, 0.1699, 0.0975], ["Al", 0.4756, 0.963, 0.8702], ["O", 0.2848, 0.2389, 0.5119], ["Al", 0.2616, 0.2466, 0.3381], ["Al", 0.8346, 0.5354, 0.7536], ["Al", 0.6473, 0.5677, 0.1021], ["O", 0.1922, 0.2086, 0.9207], ["O", 0.3469, 0.0496, 0.8382], ["O", 0.0083, 0.4671, 0.2445], ["O", 0.5121, 0.5641, 0.0029], ["O", 0.7222, 0.9938, 0.0601], ["O", 0.7046, 0.0863, 0.3132], ["Al", 0.2295, 0.9408, 0.1861], ["O", 0.5174, 0.3761, 0.5693], ["O", 0.2394, 0.4151, 0.3619], ["O", 0.044, 0.8304, 0.3811], ["Al", 0.3085, 0.4918, 0.7471], ["O", 0.5474, 0.0985, 0.9227], ["Al", 0.9517, 0.0045, 0.585], ["O", 0.1322, 0.4354, 0.7707], ["O", 0.0432, 0.28, 0.5706], ["Al", 0.4969, 0.2726, 0.215], ["O", 0.9011, 0.6382, 0.4303], ["O", 0.6173, 0.5598, 0.4727], ["O", 0.3512, 0.3154, 0.737], ["Al", 0.5532, 0.5024, 0.8625], ["Al", 0.6376, 0.0587, 0.1745], ["Al", 0.1566, 0.364, 0.9145], ["Al", 0.3083, 0.7951, 0.4137], ["O", 0.1224, 0.61, 0.9829], ["O", 0.8869, 0.4167, 0.6584], ["O", 0.2083, 0.6724, 0.416], ["Al", 0.8993, 0.4976, 0.3566], ["O", 0.7506, 0.4459, 0.0559], ["Al", 0.6206, 0.5054, 0.3338], ["Al", 0.4907, 0.8389, 0.6127], ["O", 0.4201, 0.3377, 0.1024], ["O", 0.3388, 0.5218, 0.5794], ["Er", 0.1905, 0.8305, 0.7073], ["Er", 0.7773, 0.2972, 0.2386], ["O", 0.7653, 0.5063, 0.2707], ["O", 0.341, 0.844, 0.5636], ["Al", 0.378, 0.4808, 0.0565], ["Al", 0.9206, 0.7961, 0.6912], ["O", 0.046, 0.7761, 0.5973], ["O", 0.5643, 0.3462, 0.901], ["O", 0.443, 0.7939, 0.3428], ["O", 0.8174, 0.6735, 0.6794], ["O", 0.7543, 0.0141, 0.8106], ["Al", 0.2314, 0.5241, 0.4737], ["O", 0.8277, 0.894, 0.589], ["Al", 0.0473, 0.6927, 0.4675], ["O", 0.0745, 0.968, 0.2136], ["Al", 0.4049, 0.2655, 0.6025], ["O", 0.0167, 0.7511, 0.8096], ["O", 0.5182, 0.9677, 0.2034], ["Er", 0.952, 0.5409, 0.0567], ["O", 0.2764, 0.7949, 0.1398], ["O", 0.2268, 0.6427, 0.7613], ["O", 0.942, 0.5385, 0.8621], ["Er", 0.4039, 0.2385, 0.9081], ["O", 0.9702, 0.9504, 0.7454], ["Al", 0.2215, 0.0459, 0.9253], ["O", 0.8459, 0.8863, 0.2338], ["O", 0.5298, 0.9365, 0.7267], ["Al", 0.8944, 0.0918, 0.8111], ["O", 0.163, 0.905, 0.886], ["Al", 0.8544, 0.0398, 0.2999], ["O", 0.2604, 0.5382, 0.1506], ["O", 0.26, 0.9392, 0.3454], ["O", 0.1133, 0.0178, 0.5612], ["O", 0.5535, 0.6967, 0.6235], ["O", 0.5421, 0.5644, 0.2177], ["Al", 0.0445, 0.4212, 0.6407], ["Al", 0.0975, 0.9884, 0.3867], ["Al", 0.7893, 0.8487, 0.0875], ["Al", 0.1613, 0.43, 0.226], ["O", 0.9862, 0.0629, 0.9364], ["Al", 0.6981, 0.087, 0.9342], ["O", 0.1424, 0.1461, 0.3738], ["O", 0.6921, 0.7225, 0.0988], ["Er", 0.7196, 0.7278, 0.5222], ["O", 0.9028, 0.1583, 0.2034], ["O", 0.791, 0.2194, 0.908], ["O", 0.1928, 0.2781, 0.1959], ["Er", 0.6785, 0.0366, 0.6322], ["Al", 0.9932, 0.8282, 0.2368], ["O", 0.8915, 0.141, 0.6595], ["O", 0.046, 0.3695, 0.0238], ["Al", 0.1461, 0.1728, 0.5262], ["O", 0.9158, 0.8249, 0.0077], ["O", 0.938, 0.0398, 0.4279]]}, "run_times": ["r²SCAN and HSE06 on the channel's crystal in our DFT code (8 atoms): 26 s on 16 vCPUs (Intel Xeon).", "melt and quench of the insulator on the channel with PET-MAD, 10 runs (229 atoms): 986 to 1,434 s each on 16 vCPUs (AMD EPYC).", "r²SCAN relaxation of the stack in our DFT code, 10 runs (229 atoms): 98 to 187 s each on 16 vCPUs (AMD EPYC, Intel Xeon).", "melt, quench and vibrations of the glass with PET-MAD, on its energy's gradient, 6 runs (115 atoms): 2,101 to 4,535 s each on 4 vCPUs (AMD EPYC, Intel Xeon).", "r²SCAN relaxation of the glass in our DFT code, 6 runs (115 atoms): 203 to 601 s each on 16 vCPUs (AMD EPYC, Intel Xeon).", "levels of the glass in our DFT code, once with HSE06 and twice with dielectric-dependent PBE0, 6 runs (115 atoms): 159 to 315 s each on 16 vCPUs (AMD EPYC, Intel Xeon)."]}